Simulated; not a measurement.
{"formula": "S", "space_group": "P3_221", "property": "Seebeck coefficient against doping and temperature", "of": {"carriers": "holes"}, "method": {"name": "Boltzmann equation at a constant relaxation time, on r²SCAN's bands with spin–orbit coupling and without rVV10", "program": "The DFT code and BoltzTraP2 26.3.1", "known_error": "In our only tests with gaps over 1 eV in r²SCAN, on three oxides and TiCoSb, whose gaps reach 2.2 eV, it fell short of all 14 measured coefficients, typically by a third."}, "notes": ["BoltzTraP2 interpolated the bands from 204 k-points that symmetry leaves distinct, and misses further points near the edges by about 2 meV.", "Each mass is that of one parabolic band with as many holes and the same conductivity or Seebeck coefficient.", "The values without an axis are for grains of all orientations side by side.", "While one sign of carrier conducts, the coefficient depends on how the relaxation time changes with energy, and not on its length. The second set of values has scattering in proportion to the density of states, which in doped crystals missed measurements by more, nearly always falling short, and sometimes had the wrong sign.", "The highest power factor is sought among the dopings of 10¹⁷ to 10²¹ per cm³ that give the coefficient the carriers' own sign, and leave the Fermi level within 0.5 eV of the gap.", "Doping only moves the Fermi level in the static crystal's bands, which is crude at 10²¹ per cm³. Phonon drag and polarons are left out, and whether the crystal can be so doped or so heated isn't calculated.", "The remaining notes are on the crystal's structure and ground state.", "Another structure of this formula, a measured one (COD 9011362) in space group Fddd, made of separate S₈ molecules, lies 22 meV per atom below the crystal.", "The gap in r²SCAN+rVV10 is typically 20 to 30% too narrow, by our tests."], "structure": {"cell": {"a": 7.526, "c": 4.368}, "sites": [["S", "3a", 0.1132, 0, "2/3"], ["S", "6c", 0.234, 0.6888, 0.0953]], "relaxed_in": "r²SCAN+rVV10", "starting_structure": "a calculated one from the Materials Project"}, "values": {"net_doping_per_cm3": [1e+18, 1e+19, 1e+20, 1e+21], "seebeck_coefficient_microvolt_per_K": {"300 K": [610, 414, 233, 98], "600 K": [722, 524, 329, 146], "900 K": [769, 570, 373, 180]}, "seebeck_coefficient_with_scattering_by_density_of_states_microvolt_per_K": {"300 K": [508, 312, 134, 32], "600 K": [638, 440, 249, 104], "900 K": [712, 514, 319, 147]}, "seebeck_coefficient_by_axis_microvolt_per_K": {"a": {"300 K": [592, 395, 213, 76], "600 K": [694, 496, 300, 116], "900 K": [738, 540, 342, 149]}, "c": {"300 K": [620, 424, 243, 106], "600 K": [734, 536, 340, 156], "900 K": [779, 581, 383, 190]}}, "conductivity_over_relaxation_time_1e18_per_ohm_m_s": {"300 K": [0.017, 0.17, 1.6, 13], "600 K": [0.013, 0.13, 1.3, 11], "900 K": [0.01, 0.1, 1.0, 9.0]}, "conductivity_over_relaxation_time_by_axis_1e18_per_ohm_m_s": {"a": {"300 K": [0.009, 0.089, 0.84, 5.6], "600 K": [0.0056, 0.056, 0.54, 4.0], "900 K": [0.0039, 0.039, 0.38, 3.1]}, "c": {"300 K": [0.033, 0.33, 3.2, 29], "600 K": [0.027, 0.27, 2.7, 24], "900 K": [0.023, 0.23, 2.3, 21]}}, "fermi_level_below_the_valence_band_top_eV": {"300 K": [-0.11, -0.05, 0.02, 0.12], "600 K": [-0.3, -0.18, -0.06, 0.09], "900 K": [-0.51, -0.33, -0.15, 0.05]}, "conductivity_mass_in_electron_masses": {"300 K": [1.7, 1.7, 1.7, 2.1], "600 K": [2.2, 2.2, 2.2, 2.6], "900 K": [2.7, 2.8, 2.8, 3.1]}, "seebeck_mass_in_electron_masses": {"300 K": [2.5, 2.5, 2.7, 3.5], "600 K": [2.9, 3.0, 3.0, 2.9], "900 K": [2.8, 2.8, 2.8, 2.7]}, "highest_power_factor_over_relaxation_time_1e10_W_per_m_K2_s": {"300 K": 14, "600 K": 24, "900 K": 29}, "doping_at_that_power_factor_per_cm3": {"300 K": 7e+20, "600 K": 7e+20, "900 K": 1e+21}, "seebeck_coefficient_at_that_power_factor_microvolt_per_K": {"300 K": 120, "600 K": 175, "900 K": 184}, "gap_of_these_bands_eV": 2.12}, "ground_state": {"method": "r²SCAN+rVV10", "program": "dft", "energy_above_hull_meV_per_atom": 22, "magnetic_order": "none"}, "notes_on_the_results": {"notes": ["The bands have a gap of 2.12 eV, against a gap of 2.15 eV without spin–orbit coupling.", "Within 0.3 eV of their top, the valence bands have maxima at a point near k = (0, 0, 0.33) (2 valleys, in one spin–orbit branch), at a point near k = (0, 0, 0.33) (2 valleys, in one spin–orbit branch, 0.05 eV lower), at H (2 valleys, 0.13 eV lower) and at A (one valley, 0.27 eV lower). Here k is in the reciprocal axes of the conventional cell. Valleys with a barrier of under 15 meV between them count as one. Where the coupling parts the spins, a valley that is named for a point may lie beside it."]}, "run_times": {"this_property": ["r²SCAN single point, 2 runs (9 atoms): 9 s (45 k-points) and 10 s (243 k-points) on 4 vCPUs (Intel Xeon).", "r²SCAN single point with band energies, 3 runs (9 atoms, 45 k-points): from 10 s (bands at 18 k-points) to 13 s (bands at 51 k-points) on 4 vCPUs (Intel Xeon), summing to 34 s.", "r²SCAN+SOC single point with band energies, 3 runs (9 atoms, 45 k-points): from 14 s (bands at 31 k-points) to 42 s (bands at 125 k-points) on 16 vCPUs (Intel Xeon), summing to 74 s.", "BoltzTraP2, band interpolation and Boltzmann transport (9 atoms, 26 bands, 204 irreducible k-points): 9 s on 4 vCPUs (AMD EPYC).", "BoltzTraP2, band interpolation and search for valleys (9 atoms, 26 bands, 204 irreducible k-points): 4 s on 4 vCPUs (AMD EPYC).", "Together these used 24 vCPU-minutes."]}}